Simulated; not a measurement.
{"formula": "LiSiON", "space_group": "Pca2_1", "property": "electronic permittivity and Born charges", "method": {"name": "HSE06 perturbation theory, with the ions held, on the structure from r²SCAN", "program": "dft", "known_error": "In our tests of HSE06 on 19 crystals without moments, the electronic permittivity was typically 2% from the measured one, and at worst 35% too low."}, "notes": ["The indices and the reflectance, at normal incidence, hold well below the gap and above the vibrations, and the polarisability is by Clausius and Mossotti's relation. A single permittivity is a mean over directions, and the single index and the reflectance follow from the mean electronic permittivity. The principal indices are listed lowest first, and the birefringence is their spread.", "Tensors have x along a and y in the plane of a and b, and a Born tensor is that of the atom at its site's listed position, with a row for each direction of the field.", "The structure's stability wasn't tested in HSE06.", "The remaining notes are on the crystal's structure and ground state.", "The gap in r²SCAN is typically 20 to 30% too narrow, by our tests."], "structure": {"cell": {"a": 5.186, "b": 6.348, "c": 4.747}, "sites": [["Li", "4a", 0.0979, 0.1132, 0], ["Si", "4a", 0.0809, 0.6207, 0.0132], ["O", "4a", 0.0397, 0.1555, 0.5942], ["N", "4a", 0.1088, 0.5855, 0.6493]], "relaxed_in": "r²SCAN", "starting_structure": "a calculated one from the Materials Project"}, "values": {"electronic_permittivity": 3.13, "refractive_index": 1.77, "principal_refractive_indices": [1.702, 1.788, 1.817], "birefringence": 0.115, "reflectance_below_the_gap": 0.077, "electronic_polarisability_Å3_per_formula_unit": 3.88, "electronic_permittivity_tensor": [[3.2, 0, 0], [0, 2.9, 0], [0, 0, 3.3]], "born_charges_e": [{"site": "Li", "mean": 1.08, "tensor": [[1.0, -0.04, 0.03], [0.07, 1.23, -0.04], [0, 0.02, 1.02]]}, {"site": "Si", "mean": 3.04, "tensor": [[3.22, 0.19, -0.1], [-0.14, 2.51, 0.05], [0.01, -0.12, 3.37]]}, {"site": "O", "mean": -1.8, "tensor": [[-1.63, 0.22, -0.09], [0.25, -2.17, 0.14], [-0.04, 0.06, -1.6]]}, {"site": "N", "mean": -2.32, "tensor": [[-2.59, -0.48, 0.13], [-0.27, -1.57, -0.21], [0.17, -0.21, -2.79]]}]}, "ground_state": {"method": "r²SCAN", "program": "dft", "energy_above_hull_meV_per_atom": 0, "magnetic_order": "none"}, "run_times": {"this_property": ["HSE06 single point (16 atoms, 3×3×3 k-mesh): 12 s on 16 vCPUs (AMD EPYC).", "HSE06 DFPT permittivity and Born charges with their ground state (16 atoms, 3×3×3 k-mesh, further k-points of its own for the field's response): 29 s on 16 vCPUs (AMD EPYC).", "Together these used 11 vCPU-minutes."]}}